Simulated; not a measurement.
{"formula": "CaSe4Br6", "space_group": "P-1", "property": "Bader charges", "method": {"name": "r²SCAN+rVV10, with Bader's analysis of the density", "program": "our DFT code", "known_error": "In our tests on over 100 crystals, our DFT code's and VASP's mean charges of an element differed by 0.01 e in the median, and by about 0.3 e at most, in perchlorates, where our DFT code's match a calculation with all the electrons."}, "notes": ["Sites are numbered by element in the order of the structure's list, and are given only where an element's atoms differ by 0.05 e or more.", "A Bader charge is not an oxidation state: in a salt it's usually smaller, and in an alloy it also counts how the atoms share the space.", "Our own script averages the atoms' charges, and gives any maximum of the density on a bond between two like atoms of a non-metal or metalloid to those atoms.", "The remaining notes are on the crystal's structure and ground state.", "The gap of a halide in r²SCAN+rVV10 is typically 25 to 35% too narrow, by our tests."], "caution": "The crystal's structure or ground state is in some doubt; see the notes after the results.", "structure": {"cell": {"a": 6.583, "b": 7.034, "c": 8.155, "alpha": 81.2, "beta": 61.56, "gamma": 86.57}, "sites": [["Ca", "1a", 0, 0, 0], ["Se", "2i", 0.087, 0.5438, 0.66], ["Se", "2i", 0.2302, 0.6231, 0.3151], ["Br", "2i", 0.1229, 0.1383, 0.2612], ["Br", "2i", 0.2885, 0.6796, 0.9431], ["Br", "2i", 0.3612, 0.2218, 0.6424]], "relaxed_in": "r²SCAN+rVV10", "starting_structure": "a calculated one from the Alexandria database"}, "values": {"mean_charges_e": {"Ca": 1.56, "Se": 0.32, "Br": -0.48}, "charges_of_unlike_sites_e": {"Se1": 0.42, "Se2": 0.22, "Br1": -0.39, "Br2": -0.56, "Br3": -0.48}, "mean_basin_volumes_Å3": {"Ca": 14.0, "Se": 23.0, "Br": 36.8}}, "ground_state": {"method": "r²SCAN+rVV10", "program": "our DFT code", "energy_above_hull_meV_per_atom": 44, "magnetic_order": "none"}, "notes_on_the_results": {"notes": ["The remaining notes are on the crystal's structure and ground state.", "The crystal's relaxation moved far from the starting structure."]}, "run_times": {"this_property": ["Our DFT code, r²SCAN+rVV10 single point with Bader charges (11 atoms, 120 k-points): 14 s on 16 vCPUs (Intel Xeon)."]}}